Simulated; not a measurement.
{"formula": "Mn2CrGa", "space_group": "P4/mmm", "property": "relaxed structure and formation energy", "method": {"name": "r²SCAN", "program": "dft", "known_error": "On magnetic metals in our tests, it missed measured formation enthalpies by 0.08 eV per atom and volumes by 2% on average. Its competing phases and elements may have used any of our builds. Put on one zero, their energies agreed within 0.13 meV per atom in nine of ten, but about one magnetic run in fifty ended in another state."}, "notes": ["The hull is built from a list of measured and predicted phases of these elements, in the same method. Most of those were relaxed by a learned potential and then loosely by DFT, which in a few left the potential's cell as it was.", "In our tests the cohesive energies of 22 transition metals missed by 0.4 eV per atom on average, and a compound carries its elements' errors in proportion.", "The states at the Fermi level are averaged over about 0.1 eV.", "r²SCAN puts the magnetic metals Cr, Fe and Co too low in energy beside many of their compounds, so one that has been made can seem unstable, most of all where that element is among its competing phases. In our tests, the formation energies of CoSb, Co₂P, Zr₂Co, HfCo₂, FeGe, FeSi and Cr₃Si lay about 0.1 to 0.2 eV per atom above measured ones, but those of Pt's alloys with Cr or Fe (CrPt₃, FePt, FePt₃ and Fe₃Pt) lay about as far below.", "r²SCAN can give a metal moments that are too large, or that the real one lacks, and can choose the wrong order.", "r²SCAN's large moments on Mn made several metals' volumes over 5% too large in our tests."], "values": {"formation_energy_eV_per_atom": -0.115, "energy_above_hull_meV_per_atom": 38, "cohesive_energy_eV_per_atom": 3.31, "band_gap_eV": 0.0, "states_at_fermi_level_per_eV_per_atom": 0.45, "unenhanced_sommerfeld_coefficient_mJ_per_K2_per_mol_of_atoms": 1.06, "density_g_per_cm3": 6.64, "volume_Å3_per_atom": 14.49, "magnetic_order": "ferrimagnetic", "kind_of_order_is_decided_in_this_method": true, "net_moment_μB_per_formula_unit": 3.77, "dimensions_of_bonding": 3, "is_polar": false, "nearest_neighbours_Å": {"Mn–Cr": 2.67, "Mn–Ga": 2.67}, "neighbours": {"Mn": "4 Cr at 2.67 Å, 4 Ga at 2.67 Å and 4 Mn at 2.94 Å", "Cr": "8 Mn at 2.67 Å and 4 Ga at 2.94 Å", "Ga": "8 Mn at 2.67 Å and 4 Cr at 2.94 Å"}, "shortest_distances_of_other_pairs_Å": {"Cr–Cr": 3.35, "Ga–Ga": 3.35}, "lowest_mixture_of_other_formulas": [{"formula": "Mn3Ga", "space_group": "I4/mmm", "share_of_atoms": 0.5, "formation_energy_eV_per_atom": -0.172, "structure_is_from": "the Materials Project"}, {"formula": "MnGa", "space_group": "P4/mmm", "share_of_atoms": 0.25, "formation_energy_eV_per_atom": -0.236, "structure_is_from": "the Materials Project"}, {"formula": "Cr", "share_of_atoms": 0.25}], "energy_above_that_mixture_meV_per_atom": 30}, "structure": {"cell": {"a": 4.161, "c": 3.347}, "sites": [["Mn", "2e", 0, 0.5, 0.5], ["Cr", "1a", 0, 0, 0], ["Ga", "1c", 0.5, 0.5, 0]], "relaxed_in": "r²SCAN", "before_relaxation": {"source": "a calculated one from the Alexandria database", "space_group": "P4/mmm", "cell": {"a": 3.853, "c": 3.383}, "sites": [["Mn", "2e", 0, 0.5, 0.5], ["Cr", "1a", 0, 0, 0], ["Ga", "1c", 0.5, 0.5, 0]]}}, "notes_on_the_results": {"notes": ["DFT reaches this structure both by itself and after a learned potential has taken the relaxation's first steps. No distortion of lower symmetry was looked for, except any that an order of spins or orbitals brings, so the crystal may be unstable against one.", "The formation energy is relative to antiferromagnetic δ-Mn (lower in r²SCAN than its usual form), antiferromagnetic bcc Cr and α-Ga.", "The crystal lies 38 meV per atom above another structure of this formula, one built by analogy with a form of Mn₂CrAl, in space group Fm-3m. That structure has a formation energy of −0.153 eV per atom and 14.5 Å³ per atom, and is listed with 4 atoms in its primitive cell. On its own mesh of k-points, that structure's gap is zero in r²SCAN."]}, "run_times": {"relaxation_and_ground_state": ["The learned potential PET-OMat, first guess at the structure, which DFT may not use (4 atoms): 7 s on 4 vCPUs (Intel Xeon).", "r²SCAN single point, 4 runs (4 atoms, spin-polarised): from 53 s (180 k-points) to 2.4 min (768 k-points, light settings) on 4 vCPUs (Intel Xeon), summing to 6.5 min.", "r²SCAN relaxation, 3 runs (4 atoms, spin-polarised): from 13 s (288 k-points, 8 steps) to 30 s (768 k-points, 7 steps) on 4 vCPUs (Intel Xeon), summing to 58 s.", "r²SCAN relaxation, 4 runs (spin-polarised): from 5 s (8 atoms, 7×7×7 k-mesh, 2 steps) to 17 s (4 atoms, 3,388 k-points, 6 steps) on 16 vCPUs, summing to 44 s.", "r²SCAN single point, 15 runs (spin-polarised): from 9 s (4 atoms, 504 k-points, light settings) to 58 s (8 atoms, 720 k-points) on 4 vCPUs (Intel Xeon), summing to 4.1 min.", "r²SCAN single point with band energies (4 atoms, 3,388 k-points, bands at 328 k-points, spin-polarised): 12 s on 16 vCPUs (Intel Xeon).", "Together these used 62 vCPU-minutes."]}}